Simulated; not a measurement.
{"formula": "TiNbCuAu", "space_group": "P4mm", "property": "orbital make-up of the electronic states", "method": {"name": "r²SCAN, with Löwdin's projections of the states", "program": "our DFT code", "known_error": "In our tests on 61 crystals, our DFT code and VASP agreed within 0.05 eV on a centre and 1 point on a share nine times in ten, but another choice of orbitals often changes a share by 10 to 60% of itself, and typically moves a centre by 0.1 eV, or by 0.3 for an early metal's d and 0.7 for a metal's p."}, "notes": ["Our DFT code projects the states on free atoms' orbitals, made orthogonal by Löwdin's method, and our own script averages over energy, so counts and shares are approximate.", "A shell's centre is the mean energy of the middle 80% of its filled states, over all its element's atoms, and its marks are the means around their 10% and 90% points. Its count includes its share of the bonds, so a formally empty shell has one too.", "Energies are from the Fermi level, and states are counted down to −12 eV, or −17 for Ti 3d and Nb 4d. A shell may have gaps between its marks, so its centre is a mean and needn't be a level. Weight in a distant band can pull a mark far out, and the centre too.", "Densities of states are of both spins, and are converged to about 5%, except beside narrow peaks and in dips. Those at the Fermi level are averaged over about 0.1 eV, so beside a steep edge they take in its tail.", "The rest of the states lies in shells that aren't named, such as most elements' outer s, or in no orbital, as between the atoms. Most metals' empty p shells aren't projected on, so their neighbours' counts and shares take in part of that weight.", "These states are calculated without spin–orbit coupling, which would split Au 5d."], "structure": {"cell": {"a": 3.245, "c": 6.036}, "sites": [["Ti", "1a", 0, 0, 0], ["Nb", "1b", 0.5, 0.5, 0.2839], ["Cu", "1a", 0, 0, 0.5161], ["Au", "1b", 0.5, 0.5, 0.755]], "relaxed_in": "r²SCAN", "starting_structure": "a calculated one from the Alexandria database"}, "values": {"filled_shells": {"Ti 3d": {"electrons_per_atom": 2.8, "centre_eV": -1.94, "lower_mark_eV": -5.3, "upper_mark_eV": -0.5}, "Nb 4d": {"electrons_per_atom": 4.4, "centre_eV": -2.16, "lower_mark_eV": -4.8, "upper_mark_eV": -0.5}, "Cu 3d": {"electrons_per_atom": 9.6, "centre_eV": -3.46, "lower_mark_eV": -4.8, "upper_mark_eV": -2.6}, "Au 5d": {"electrons_per_atom": 9.5, "centre_eV": -5.53, "lower_mark_eV": -6.5, "upper_mark_eV": -3.4}}, "states_at_the_fermi_level_per_eV_per_atom": 0.59, "mean_states_per_eV_per_atom_in_ranges_from_the_fermi_level": {"−1.5 to 0 eV": 0.65, "−0.3 to 0 eV": 0.59, "0 to 0.3 eV": 0.71, "0 to 1.5 eV": 0.96}, "shares_at_the_fermi_level_percent": {"Nb 4d": 49, "Ti 3d": 29, "Cu 3d": 5, "Au 5d": 2, "the rest": 15}, "states_at_the_fermi_level_per_eV_per_atom_of_its_element": {"Ti 3d": 0.68, "Nb 4d": 1.14, "Cu 3d": 0.12, "Au 5d": 0.052}}, "ground_state": {"method": "r²SCAN", "program": "our DFT code", "energy_above_hull_meV_per_atom": 71, "magnetic_order": "none"}, "notes_on_the_results": {"notes": ["Within 1.5 eV of the Fermi level the density of states, per eV and atom and averaged over about 0.1 eV, is highest (1.46) at the lower end of that range. Within 1.5 eV of the Fermi level it is lowest (0.49) at −1.10 eV."]}, "run_times": {"this_property": ["Our DFT code, r²SCAN single point with density of states (4 atoms, 726 k-points, 4,400-point k-mesh for the density of states): 35 s on 4 vCPUs (AMD EPYC)."]}}